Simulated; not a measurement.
{"formula": "MnNiIrGa", "space_group": "I-4m2", "property": "electric field gradients and quadrupole couplings", "method": {"name": "r²SCAN", "program": "our DFT code", "known_error": "These runs use our DFT code's usual PAW data, as the ground state did."}, "notes": ["The gradients are for atoms at rest. Vzz is the tensor's principal value of largest size. A coupling is the size of eQVzz/h, for the isotope's tabulated quadrupole moment Q (Stone, IAEA, INDC(NDS)-0833, 2021).", "Spin–orbit coupling is left out, which can move the gradients at and beside Ir. In our tests it moved some heavy elements' by next to nothing, and Bi's in Bi₂Se₃ by over half.", "The gradients are those of the magnetic state, whose order, uneven filling of the orbitals or slight distortion can give a site a gradient or an asymmetry that the structure's symmetry forbids. Where it makes a site's atoms differ, the largest is given. An NQR line leaves out the hyperfine field of that order, which would split it.", "The remaining notes are on the crystal's structure and ground state.", "r²SCAN can give a metal moments that are too large, or that the real one lacks, and can choose the wrong order."], "caution": "Some of these results are doubtful; see the notes after them.", "structure": {"cell": {"a": 3.928, "c": 6.736}, "sites": [["Mn", "2a", 0, 0, 0], ["Ni", "2c", 0, 0.5, 0.25], ["Ir", "2d", 0, 0.5, 0.75], ["Ga", "2b", 0, 0, 0.5]], "relaxed_in": "r²SCAN", "starting_structure": "a calculated one from the Alexandria database"}, "values": {"sites": {"Mn": {"Vzz_1e21_V_per_m2": -1.77, "asymmetry": 0.0, "isotope": "55Mn", "quadrupole_coupling_size_MHz": 14.1, "highest_NQR_line_MHz": 4.23}, "Ni": {"Vzz_1e21_V_per_m2": 1.09, "asymmetry": 0.0, "isotope": "61Ni", "quadrupole_coupling_size_MHz": 4.28, "highest_NQR_line_MHz": 2.14}, "Ir": {"Vzz_1e21_V_per_m2": 10.8, "asymmetry": 0.0, "Vzz_axis": "along c", "isotope": "191Ir", "quadrupole_coupling_size_MHz": 213, "highest_NQR_line_MHz": 107}, "Ga": {"Vzz_1e21_V_per_m2": -0.08, "asymmetry": 0.0, "isotope": "69Ga", "quadrupole_coupling_size_MHz": 0.319, "highest_NQR_line_MHz": 0.16}}}, "ground_state": {"method": "r²SCAN", "program": "our DFT code", "energy_above_hull_meV_per_atom": 0, "magnetic_order": "antiferromagnetic"}, "notes_on_the_results": {"notes": ["By Löwdin's projections in our DFT code, Ir's d orbitals hold 8.20 electrons, and dxy + dx²−y² − (dxz + dyz)/2 − dz² is +0.02, with z along the axis of Vzz. These counts move charge from anions to cations, so they compare only between sites with like neighbours, and to about 0.03 electron. A positive imbalance makes Vzz more positive, but uneven p orbitals, which aren't counted, often outweigh it.", "The gradient at Ir is less sure than the known error says.", "The gradient at Ni is less sure than the known error says. In our repeats of gradients over 0.3 × 10²¹ V/m² that passed our other checks, our DFT code's and VASP's sizes differed by over a quarter at 17 of 48 sites of Ni, against 4% of the sites of most other elements.", "At Mn, Ni and Ga, a coarser mesh of k-points may change the gradient by up to a quarter, or by 0.04 × 10²¹ V/m² where it is small.", "The remaining notes are on the crystal's structure and ground state.", "The crystal's relaxation began in space group F-43m with 4 atoms in the primitive cell, and didn't keep that symmetry.", "Against the structure on which the magnetic orders were first compared, the lowest one's relaxation strains the crystal by up to 12.4%."]}, "run_times": {"this_property": ["Our DFT code, r²SCAN single point with electric field gradients (8 atoms, 3,872 k-points, spin-polarised): 46 s on 16 vCPUs (Intel Xeon).", "Our DFT code, r²SCAN single point with electric field gradients on a coarser k-mesh as a check (8 atoms, 1,728 k-points, spin-polarised): 4.7 min on 4 vCPUs (Intel Xeon).", "Our DFT code, r²SCAN single point (8 atoms, 810 k-points, spin-polarised): 60 s on 4 vCPUs (AMD EPYC).", "Together these used 35 vCPU-minutes."]}}